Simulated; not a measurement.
{"formula": "Rh2PdSb", "space_group": "P4/mmm", "property": "plasma frequency and Fermi velocity", "method": {"name": "r²SCAN", "program": "The DFT code and BoltzTraP2 26.3.1", "known_error": "In our tests on 28 metals, its plasma frequencies missed the measured ones by 13% in the median and were mostly too high, most of all in the magnets Fe and FeSn, at 1.7 and 2.6 times the measured."}, "notes": ["BoltzTraP2 interpolated the bands from 295 irreducible k-points. The sums over the Fermi surface are at 300 K, without spin–orbit coupling. The plasma frequency is Drude's, unscreened. All electrons are taken to have one mean free path λ, which isn't calculated. Correlations that make electrons heavier are left out."], "structure": {"cell": {"a": 4.021, "c": 3.821}, "sites": [["Rh", "2e", 0, 0.5, 0.5], ["Pd", "1a", 0, 0, 0], ["Sb", "1c", 0.5, 0.5, 0]], "relaxed_in": "r²SCAN", "starting_structure": "a calculated one from the Alexandria database"}, "values": {"plasma_frequency_eV": 3.18, "rms_fermi_velocity_1e5_m_per_s": 2.69, "resistivity_times_mean_free_path_1e-16_ohm_m2": 14.0, "lowest_plasma_frequency_eV": 2.85, "highest_plasma_frequency_eV": 3.33, "resistivity_times_mean_free_path_along_best_axis_1e-16_ohm_m2": 13.0, "resistivity_times_mean_free_path_along_worst_axis_1e-16_ohm_m2": 16.5}, "ground_state": {"method": "r²SCAN", "program": "dft", "energy_above_hull_meV_per_atom": 81, "magnetic_order": "none"}, "notes_on_the_results": {"notes": ["The plasma frequency is 3.33 eV in the ab plane and 2.85 along c, with a root mean square of 3.18. On their own k-mesh, these sums have 0.82 states per eV and atom at the Fermi level.", "The resistivity times λ is 13.0 × 10⁻¹⁶ Ω m² in the ab plane and 16.5 along c, with a harmonic mean of 14.0."]}, "run_times": {"this_property": ["r²SCAN single point with band energies, 3 runs (4 atoms, 686 k-points): from 12 s (bands at 125 k-points) to 22 s (bands at 320 k-points) on 4 vCPUs (Intel Xeon), summing to 51 s.", "BoltzTraP2, band interpolation and Boltzmann transport, 2 runs (4 atoms, 4 bands): 3 s (125 irreducible k-points) and 3 s (295 irreducible k-points) on 4 vCPUs (AMD EPYC).", "Together these used 3.8 vCPU-minutes."]}}